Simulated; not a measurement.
{"formula": "CsPbF3", "space_group": "R3c", "property": "Seebeck coefficient against doping and temperature", "of": {"carriers": "electrons"}, "method": {"name": "Boltzmann equation at a constant relaxation time, on r²SCAN's bands with spin–orbit coupling", "program": "The DFT code and BoltzTraP2 26.3.1", "known_error": "In our only tests with gaps over 1 eV in r²SCAN, on three oxides and TiCoSb, whose gaps reach 2.2 eV, it fell short of all 14 measured coefficients, typically by a third."}, "notes": ["BoltzTraP2 interpolated the bands from 115 k-points that symmetry leaves distinct, and misses further points near the edges by about 2 meV.", "Each mass is that of one parabolic band with as many electrons and the same conductivity or Seebeck coefficient.", "The values without an axis are for grains of all orientations side by side.", "While one sign of carrier conducts, the coefficient depends on how the relaxation time changes with energy, and not on its length. The second set of values has scattering in proportion to the density of states, which in doped crystals missed measurements by more, nearly always falling short, and sometimes had the wrong sign.", "The highest power factor is sought among the dopings of 10¹⁷ to 10²¹ per cm³ that give the coefficient the carriers' own sign, and leave the Fermi level within 0.5 eV of the gap.", "Doping only moves the Fermi level in the static crystal's bands, which is crude at 10²¹ per cm³. Phonon drag and polarons are left out, and whether the crystal can be so doped or so heated isn't calculated.", "The remaining notes are on the crystal's structure and ground state.", "Without spin–orbit coupling, the gap in r²SCAN of a halide of Tl or Pb is typically about 10% too narrow.", "With spin–orbit coupling a gap in r²SCAN is usually too narrow, so it needn't be nearer the real one than the gap without."], "structure": {"cell": {"a": 6.911, "c": 16.019}, "sites": [["Cs", "6a", 0, 0, 0], ["Pb", "6a", 0, 0, 0.2495], ["F", "18b", 0.04, 0.4622, 0.008]], "relaxed_in": "r²SCAN", "starting_structure": "a measured one from the Crystallography Open Database"}, "values": {"net_doping_per_cm3": [1e+18, 1e+19, 1e+20, 1e+21], "seebeck_coefficient_microvolt_per_K": {"300 K": [-471, -274, -92, -21], "600 K": [-543, -345, -156, -41], "900 K": [-590, -392, -200, -60]}, "seebeck_coefficient_with_scattering_by_density_of_states_microvolt_per_K": {"300 K": [-461, -264, -77, -3], "600 K": [-520, -322, -128, -7], "900 K": [-556, -357, -161, -12]}, "seebeck_coefficient_by_axis_microvolt_per_K": {"a": {"300 K": [-474, -277, -97, -22], "600 K": [-550, -352, -163, -44], "900 K": [-598, -400, -208, -63]}, "c": {"300 K": [-468, -270, -86, -18], "600 K": [-534, -336, -146, -37], "900 K": [-578, -380, -188, -55]}}, "conductivity_over_relaxation_time_1e18_per_ohm_m_s": {"300 K": [0.033, 0.33, 3.3, 30], "600 K": [0.033, 0.33, 3.3, 29], "900 K": [0.033, 0.33, 3.3, 28]}, "conductivity_over_relaxation_time_by_axis_1e18_per_ohm_m_s": {"a": {"300 K": [0.027, 0.27, 2.8, 29], "600 K": [0.028, 0.28, 2.9, 28], "900 K": [0.029, 0.29, 2.9, 27]}, "c": {"300 K": [0.047, 0.46, 4.4, 31], "600 K": [0.044, 0.44, 4.3, 30], "900 K": [0.042, 0.42, 4.0, 29]}}, "fermi_level_above_the_conduction_band_bottom_eV": {"300 K": [-0.09, -0.02, 0.08, 0.47], "600 K": [-0.22, -0.09, 0.06, 0.46], "900 K": [-0.36, -0.18, 0.03, 0.44]}, "conductivity_mass_in_electron_masses": {"300 K": [0.84, 0.85, 0.85, 0.95], "600 K": [0.84, 0.84, 0.84, 0.97], "900 K": [0.85, 0.85, 0.86, 1.0]}, "seebeck_mass_in_electron_masses": {"300 K": [0.84, 0.82, 0.71, 0.7], "600 K": [0.74, 0.73, 0.69, 0.69], "900 K": [0.7, 0.7, 0.69, 0.69]}, "highest_power_factor_over_relaxation_time_1e10_W_per_m_K2_s": {"300 K": 3.3, "600 K": 8.1, "900 K": 14}, "doping_at_that_power_factor_per_cm3": {"300 K": 4e+19, "600 K": 1e+20, "900 K": 2e+20}, "seebeck_coefficient_at_that_power_factor_microvolt_per_K": {"300 K": -158, "600 K": -144, "900 K": -140}, "gap_of_these_bands_eV": 3.08}, "ground_state": {"method": "r²SCAN", "program": "dft", "energy_above_hull_meV_per_atom": 0, "magnetic_order": "none"}, "notes_on_the_results": {"notes": ["The bands have a gap of 3.08 eV, against a gap of 4.10 eV without spin–orbit coupling.", "Within 0.3 eV of their bottom, the conduction bands have minima at a point near k = (0.1, 0, 0.01) (one valley, in one spin–orbit branch). Here k is in the reciprocal axes of the conventional cell. Valleys with a barrier of under 15 meV between them count as one. Where the coupling parts the spins, a valley that is named for a point may lie beside it."]}, "run_times": {"this_property": ["r²SCAN+SOC single point with band energies, 4 runs (10 atoms, 50 k-points): from 8 s (bands at 8 k-points) to 18 s (bands at 54 k-points) on 16 vCPUs, summing to 48 s.", "BoltzTraP2, band interpolation and Boltzmann transport (10 atoms, 8 bands, 115 irreducible k-points): 8 s on 4 vCPUs (AMD EPYC).", "BoltzTraP2, band interpolation and search for valleys (10 atoms, 8 bands, 115 irreducible k-points): 6 s on 4 vCPUs (AMD EPYC).", "Together these used 14 vCPU-minutes."]}}